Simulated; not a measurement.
{"formula": "NiGa", "space_group": "Pm-3m", "property": "relaxed structure and ground state", "method": {"name": "r²SCAN+rVV10", "program": "dft", "in_general": "The crystal is relaxed with density functional theory in a plane-wave PAW code, using r²SCAN+rVV10, with spin. That is r²SCAN, a meta-GGA functional, with the nonlocal rVV10 term for dispersion forces. DFT starts from a learned potential's guess (PET-MAD or PET-OMat) where that lies near the starting structure, and from the starting structure too where the guess goes far. A few collinear magnetic orders are tried wherever a moment survives, and the relaxation keeps the starting symmetry unless such an order lowers it. All this is at 0 K, for perfectly ordered crystals, without zero-point energy, spin–orbit coupling or a Hubbard U."}, "values": {"volume_Å3_per_atom": 11.8, "density_g_per_cm3": 9.04, "formation_energy_eV_per_atom": -0.38, "cohesive_energy_eV_per_atom": 4.35, "band_gap_eV": 0.0, "magnetic_order": "none"}, "structure": {"cell": {"a": 2.868}, "sites": [["Ni", "1a", 0, 0, 0], ["Ga", "1b", 0.5, 0.5, 0.5]], "relaxed_in": "r²SCAN+rVV10", "starting_structure": "a measured one from the Crystallography Open Database", "before_relaxation": {"space_group": "Pm-3m", "cell": {"a": 2.886}, "sites": [["Ni", "1a", 0, 0, 0], ["Ga", "1b", 0.5, 0.5, 0.5]]}}, "measured": ["Measured at an unlisted temperature: a = 2.886 Å (Guérin and Guivarc’h, Journal of Applied Physics 66, 2122, 1989; COD 1523760). The relaxed volume is 1.9% smaller."], "notes_on_the_results": {"notes": ["Relaxed NiGa: space group Pm-3m, 2 atoms in the primitive cell, 11.80 Å³ per atom, 9.04 g/cm³", "Neighbours: Ni has 8 Ga at 2.48 Å and 6 Ni at 2.87 Å. Ga has 8 Ni at 2.48 Å and 6 Ga at 2.87 Å.", "Formation energy: −0.380 eV per atom, from ferromagnetic fcc Ni (space group Fm-3m) and α-Ga (space group Cmce).", "Magnetism: no moments. No lower state came from starting with parallel spins.", "Band gap (r²SCAN+rVV10): none, so it is a metal. The density of states at the Fermi level, averaged over about 0.1 eV, is 0.40 per eV per atom."]}, "run_times": {"this_calculation": ["r²SCAN+rVV10 single point, 4 runs (2 atoms): from 3 s (500 k-points, spin-polarised) to 4 s (2,916 k-points, spin-polarised, light settings) on 4 vCPUs (AMD EPYC), summing to 14 s.", "r²SCAN+rVV10 relaxation, 2 runs (2 atoms): 5 s (3,456 k-points, 6 steps) and 9 s (8,192 k-points, 4 steps) on 4 vCPUs.", "r²SCAN+rVV10 single point with band energies (2 atoms, 2,048 k-points, bands at 288 k-points): 4 s on 4 vCPUs (AMD EPYC).", "Together these used 2.1 vCPU-minutes."]}}